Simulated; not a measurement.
{"formula": "TiN", "space_group": "Fm-3m", "property": "dilute substitutional solute", "of": {"solute": "Ni"}, "method": {"name": "r²SCAN supercell, relaxed in a fixed cell and corrected for its strain", "program": "dft", "known_error": "In pure non-magnetic metals, plain r²SCAN missed 22 measured heats of solution by 0.13 eV on average and up to 0.5, 32 changes of volume by 0.6 Å³ and up to 3.8, with transition metals' the worst, and 18 bindings with a vacancy by 0.07 eV and up to 0.2, and all three heats at saturation were 0.3 to 0.7 eV too high; no compound was checked."}, "notes": ["One atom of Ni took the place of one of Ti or N in a supercell of 72 atoms that repeats every 9.5 Å, and the atoms were relaxed in the fixed cell. Each of two unlike sites was calculated.", "No site between the atoms was calculated. Each relaxation kept its starting symmetry, so a lower form with less would have been missed. Zero-point motion and the entropy of vibrations are left out."], "values": {"replaces": "Ti", "heat_of_solution_from_its_element_eV": 1.4, "chemical_potential_of_the_replaced_atom_for_that_heat_from_its_element_eV": -2.86, "heat_of_solution_at_saturation_eV": 1.4, "change_of_volume_Å3_per_solute_atom": -0.6, "solute_moment_μB": 1.4}, "structure": {"cell": {"a": 4.232}, "sites": [["Ti", "4a", 0, 0, 0], ["N", "4b", 0.5, 0.5, 0.5]], "relaxed_in": "r²SCAN", "starting_structure": "a measured one from the Crystallography Open Database"}, "ground_state": {"method": "r²SCAN", "program": "dft", "energy_above_hull_meV_per_atom": 0, "magnetic_order": "none"}, "notes_on_the_results": {"notes": ["Its heat of solution on Ti is 1.40 eV, counted from ferromagnetic fcc Ni (space group Fm-3m). That is for the growth of the host that favours the solute most, with a chemical potential, counted from the element at 0 K, of −2.86 eV for Ti, in equilibrium with N₂ gas at 1000 K and 1 bar. It would be 2.64 eV on N, in the growth that favours each. So those differences aren't site preferences. In a growth in which the host is poorest in Ti, the Ni prefers the site of Ti to that of N by 3.13 eV. In a growth in which the host is poorest in N, the Ni prefers the site of N to that of Ti by 0.65 eV. None of the compounds of Ni that were calculated would form first in that growth, so the heat at saturation is the same. The higher that is, the less dissolves.", "Relaxing moves the nearest atoms: 6 N by 0.01 Å outwards on average. By the cell's stress and the host's bulk modulus, each atom of Ni would shrink the crystal by 0.6 Å³, or 7% of a mean atom's volume. The Ni has a moment of 1.45 μB. A real solute's may fluctuate or be screened, which this calculation can't show, and its size and heat depend on it. The cell has a net moment of 1.88 μB, along the solute's."]}, "run_times": {"this_property": ["Choice of a supercell: 6 s on 16 vCPUs (Intel Xeon).", "r²SCAN single point, 3 runs (2 atoms, 7,776 k-points): 40 to 46 s each on 4 vCPUs (Intel Xeon), summing to 2.1 min.", "r²SCAN single point, 4 runs (72 atoms): from 24 s (3×3×3 k-mesh, spin-polarised) to 3.0 min (6×6×6 k-mesh, spin-polarised) on 16 vCPUs (AMD EPYC), summing to 5.0 min.", "r²SCAN relaxation in a fixed cell, 7 runs (72 atoms, 3×3×3 k-mesh): from 20 s (4 steps) to 58 s (spin-polarised, 5 steps) on 16 vCPUs (AMD EPYC), summing to 4.3 min.", "Together these used 2.7 vCPU-hours.", "Its runs, timed or not, include those on the perfect crystal, but not any shared ones behind its elements' energies and its competing phases."]}}